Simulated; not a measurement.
{"material": "amorphous SiO₂/largely crystalline HfO₂ with an oxide layer of 50% Ca and 50% U", "family": "dipole layers between amorphous silica and largely crystalline hafnia", "design": {"dopant": "U", "codopant": "Ca", "share": 50}, "added_cations_1e14_per_cm2": {"Ca": 3.63, "U": 3.63}, "method": "Learned potentials made this structure. NEP89 quenched the two films, and PET-MAD relaxed them, and then, with every mass set to 25 u, melted the middle of the stack at 5000 K, held it at 3200 K for 4.5 ps, cooled it to 1400 K in 9 ps and then to 100 K, and relaxed it. r²SCAN at 500 eV (PAW, Γ point, dipole correction) then relaxed it for up to 12 steps, towards 0.12 eV/Å. Atoms tagged 0 stayed where the potentials put them, and those tagged 2 moved as one body. The undoped stacks' and crystalline oxides' values were calculated beforehand in the DFT code, with the same PAW files. A threshold shift is the vacuum step of a blank, which is the same stack with a layer of HfO₂, less this stack's.", "check_against_measurements": "This method missed its check: for six elements, differences between mean shifts were 0.32 V off, where 0.25 was allowed and predicting no change gives 0.44. That supports a large change's direction, and not its size. The other quantities are unchecked. No measured shift was compared for Ca. No measured shift was compared for U.", "limits": "There is no silicon channel, gate metal or fixed charge, and the layer was put at the interface by hand. The potentials have no explicit long-range electrostatics. PET-MAD's energies favour large dipoles more than r²SCAN's do, so it probably exaggerates differences between layers. The slab's free faces can set its gap. The melt's height is fixed by an assumed volume for each oxide, which the added thickness mostly repeats.", "note": "This is one small glass. Its step scatters from glass to glass by 0.6 to 1.2 V, depending on the layer, so only the mean of many is a prediction. A state's shares are as the DFT code divides it among the atoms, and another division would give other shares.", "zero_of_the_shifts": "The blank only adds HfO₂ to HfO₂, which should shift nothing, yet its vacuum step lies 0.26 ± 0.05 V from that of the stack with no layer, for an unknown cause. So the zero of these shifts is unsure by about that much, and those from the blank were mostly more negative than the measured ones.", "threshold_shift_of_all_cells_V": {"mean": -0.321, "standard_error": 0.074, "cells": 124, "mean_from_the_stack_with_no_layer": -0.041}, "r2SCAN": {"vacuum_step_hafnia_less_silica_eV": -1.947, "slab_gap_eV": 1.478, "highest_filled_state_shares": {"Si": 0.02, "O": 0.74, "Hf": 0.0, "U": 0.23, "Ca": 0.0}, "lowest_empty_state_shares": {"Si": 0.0, "O": 0.17, "Hf": 0.01, "U": 0.82, "Ca": 0.0}, "threshold_shift_V": 0.034, "largest_force_left_eV_per_angstrom": 0.052, "dopants": {"Ca": {"effective_coordination_number": 5.21, "oxygen_bond_angstrom": 2.354, "share_of_its_oxygens_on_Si": 0.44, "share_of_its_oxygens_on_Hf": 0.39}, "U": {"effective_coordination_number": 3.94, "oxygen_bond_angstrom": 1.947, "share_of_its_oxygens_on_Si": 0.13, "share_of_its_oxygens_on_Hf": 0.53}}, "Si_O_Si_bridges": 43, "oxygens_on_one_Si": 10, "O_O_bonds": 0}, "structure_from_the_learned_potentials": {"cell_angstrom": [10.5, 10.5, 30.0], "elements": "Si Si O O O O Si Si O Si Si Si O O Si O O O O O Si Si Si O Si Si O O Si Si O Si O O O O O Si Si O O O O O O O O O O O Si O Si O O O Si O O O Si O O O O O O O O Si Si O O O O O O O O Hf Hf O Hf Hf O O Hf O O Hf Hf O O O Hf O O O O O O O Hf O O Hf Hf Hf Hf O O Hf Hf O O O Hf Hf O O O O O O Hf O O Hf Hf O O O O Hf O O Hf O O O Hf O Hf O O U O U O Ca O U O O O O O Ca O O O O Ca Ca O U O O", "tags": "010100010111011111010101011000001110111100011011101101011010000110011010122222112222222112211212121211111112222112212221112122121212211111221111111111111111111111111111", "positions_angstrom": [[0.085, 1.847, 6.538], [0.976, 8.055, 9.513], [5.733, 1.923, 9.2], [8.924, 8.812, 10.825], [9.48, 2.924, 5.906], [9.494, 8.159, 6.477], [8.336, 3.964, 6.533], [0.076, 2.354, 14.492], [6.788, 7.422, 6.248], [4.495, 3.882, 11.568], [6.826, 1.203, 10.129], [5.29, 9.092, 10.875], [6.843, 3.628, 5.959], [3.813, 9.429, 11.491], [5.858, 6.933, 14.456], [2.411, 7.218, 12.526], [6.583, 8.438, 14.672], [5.628, 0.418, 13.692], [8.656, 5.58, 6.429], [1.837, 9.771, 13.167], [0.212, 9.227, 6.829], [10.006, 4.08, 11.871], [4.4, 2.756, 8.805], [0.714, 5.185, 12.065], [8.275, 7.118, 6.909], [8.751, 7.437, 10.013], [10.137, 0.706, 11.556], [4.267, 8.167, 5.466], [3.259, 9.254, 6.216], [3.869, 7.798, 8.585], [1.657, 8.867, 6.105], [5.261, 3.991, 6.22], [1.083, 5.583, 16.609], [6.156, 8.719, 12.199], [10.393, 0.732, 14.469], [4.216, 2.88, 5.595], [4.923, 7.918, 9.819], [6.128, 1.931, 13.127], [6.592, 9.597, 13.492], [3.811, 3.277, 10.206], [1.594, 2.156, 5.988], [10.28, 0.24, 6.342], [2.362, 7.375, 9.013], [6.447, 6.104, 13.189], [1.564, 2.552, 15.129], [8.092, 7.309, 8.53], [8.298, 1.516, 9.511], [4.762, 2.771, 12.736], [5.943, 4.559, 11.212], [3.715, 9.208, 7.787], [7.152, 5.43, 11.871], [6.211, 10.18, 10.117], [5.203, 6.975, 6.145], [8.472, 4.546, 12.214], [8.313, 3.641, 8.114], [10.366, 2.995, 13.032], [2.142, 5.622, 12.788], [0.012, 2.103, 8.139], [10.318, 6.942, 9.748], [4.516, 6.73, 7.585], [3.172, 1.799, 6.266], [5.078, 5.465, 5.52], [3.427, 1.845, 7.876], [3.407, 4.938, 12.05], [9.935, 3.509, 10.329], [3.462, 0.288, 5.709], [4.916, 3.97, 7.832], [5.332, 4.257, 18.865], [6.85, 1.677, 11.678], [9.313, 2.744, 9.007], [2.448, 8.774, 12.081], [0.502, 9.185, 8.447], [0.368, 9.502, 20.515], [4.3, 4.262, 22.721], [1.823, 2.507, 24.479], [4.632, 6.012, 24.533], [9.882, 2.504, 24.533], [1.823, 6.009, 24.479], [7.07, 3.373, 16.757], [9.367, 5.97, 19.082], [3.189, 9.509, 23.006], [7.072, 9.51, 24.477], [5.777, 7.758, 24.107], [0.526, 4.254, 24.108], [4.3, 0.76, 22.722], [1.772, 7.759, 22.52], [0.525, 7.755, 24.107], [2.894, 7.785, 18.759], [8.147, 9.563, 20.818], [0.528, 0.755, 24.109], [8.44, 9.508, 23.006], [8.902, 9.385, 16.949], [8.151, 6.006, 20.845], [9.552, 0.756, 22.721], [4.165, 2.458, 19.134], [7.022, 7.755, 22.52], [1.683, 8.639, 15.885], [1.823, 9.507, 24.479], [0.106, 0.838, 18.785], [7.074, 6.01, 24.48], [6.353, 6.107, 15.754], [8.15, 2.469, 20.916], [6.777, 4.222, 20.449], [3.748, 5.896, 17.049], [0.098, 4.147, 18.819], [1.45, 7.798, 20.297], [1.442, 4.24, 20.405], [3.189, 6.011, 23.006], [5.775, 0.758, 24.108], [4.631, 9.508, 24.533], [7.07, 2.507, 24.478], [4.167, 9.642, 19.011], [1.496, 0.72, 20.362], [9.883, 6.006, 24.531], [1.772, 4.258, 22.523], [2.901, 9.501, 20.772], [8.439, 2.505, 23.007], [8.44, 6.006, 23.005], [4.629, 2.511, 24.534], [5.612, 6.005, 20.689], [2.933, 2.52, 20.797], [9.959, 8.254, 13.601], [9.55, 4.254, 22.722], [8.147, 4.172, 19.034], [3.189, 2.51, 23.006], [7.022, 0.757, 22.522], [8.105, 0.863, 18.854], [5.774, 4.259, 24.109], [9.386, 9.557, 18.938], [7.02, 4.26, 22.523], [4.317, 9.306, 16.981], [1.772, 0.76, 22.521], [9.55, 7.757, 22.719], [6.79, 7.794, 20.466], [2.864, 0.777, 18.844], [2.919, 6.011, 20.802], [6.766, 0.749, 20.364], [0.1, 7.746, 18.692], [4.301, 7.76, 22.719], [9.882, 9.506, 24.532], [9.426, 2.49, 19.313], [8.112, 7.801, 19.013], [3.324, 7.789, 16.299], [5.614, 9.494, 20.489], [5.366, 0.826, 18.773], [9.998, 9.749, 12.543], [2.768, 4.232, 18.839], [2.323, 4.252, 16.358], [8.055, 10.232, 13.579], [2.081, 0.221, 15.142], [5.494, 7.62, 18.734], [7.961, 4.48, 15.664], [0.372, 2.482, 20.744], [0.411, 6.015, 20.557], [3.624, 2.962, 16.785], [7.728, 6.512, 10.85], [9.531, 2.864, 15.637], [7.121, 7.879, 17.01], [9.005, 5.536, 14.633], [5.62, 2.499, 20.615], [7.065, 2.634, 14.213], [8.748, 6.059, 17.139], [8.335, 0.82, 15.667], [10.229, 7.547, 15.989], [2.23, 5.192, 14.349], [4.212, 5.981, 19.088], [1.283, 8.851, 10.903], [4.303, 7.319, 14.604]]}, "structure_after_r2SCAN": {"cell_angstrom": [10.5, 10.5, 30.0], "elements": "Si Si O O O O Si Si O Si Si Si O O Si O O O O O Si Si Si O Si Si O O Si Si O Si O O O O O Si Si O O O O O O O O O O O Si O Si O O O Si O O O Si O O O O O O O O Si Si O O O O O O O O Hf Hf O Hf Hf O O Hf O O Hf Hf O O O Hf O O O O O O O Hf O O Hf Hf Hf Hf O O Hf Hf O O O Hf Hf O O O O O O Hf O O Hf Hf O O O O Hf O O Hf O O O Hf O Hf O O U O U O Ca O U O O O O O Ca O O O O Ca Ca O U O O", "tags": "010100010111011111010101011000001110111100011011101101011010000110011010122222112222222112211212121211111112222112212221112122121212211111221111111111111111111111111111", "positions_angstrom": [[0.085, 1.847, 6.538], [0.979, 8.064, 9.504], [5.733, 1.923, 9.2], [8.902, 8.885, 10.738], [9.48, 2.924, 5.906], [9.494, 8.159, 6.477], [8.336, 3.964, 6.533], [-0.032, 2.308, 14.484], [6.788, 7.422, 6.248], [4.484, 3.889, 11.506], [6.834, 1.167, 10.075], [5.274, 9.092, 10.82], [6.843, 3.628, 5.959], [3.802, 9.442, 11.437], [5.758, 6.899, 14.308], [2.347, 7.227, 12.441], [6.497, 8.391, 14.579], [5.586, 0.399, 13.643], [8.656, 5.58, 6.429], [1.846, 9.79, 13.144], [0.212, 9.227, 6.829], [9.968, 4.056, 11.848], [4.4, 2.756, 8.805], [0.694, 5.145, 12.028], [8.275, 7.118, 6.909], [8.756, 7.472, 9.993], [10.121, 0.773, 11.565], [4.267, 8.167, 5.466], [3.259, 9.254, 6.216], [3.869, 7.798, 8.585], [1.657, 8.867, 6.105], [5.261, 3.991, 6.22], [1.052, 5.642, 16.469], [6.138, 8.708, 12.136], [10.321, 0.693, 14.452], [4.216, 2.88, 5.595], [4.918, 7.882, 9.814], [6.094, 1.89, 13.043], [6.551, 9.579, 13.43], [3.767, 3.266, 10.185], [1.594, 2.156, 5.988], [10.28, 0.24, 6.342], [2.362, 7.375, 9.013], [6.394, 6.063, 13.08], [1.474, 2.528, 15.086], [8.092, 7.309, 8.53], [8.305, 1.502, 9.485], [4.76, 2.772, 12.667], [5.922, 4.553, 11.096], [3.715, 9.208, 7.787], [7.127, 5.421, 11.763], [6.205, 10.15, 10.037], [5.203, 6.975, 6.145], [8.42, 4.51, 12.103], [8.313, 3.641, 8.114], [10.258, 3.008, 13.059], [2.121, 5.632, 12.686], [0.012, 2.103, 8.139], [10.321, 6.961, 9.773], [4.516, 6.73, 7.585], [3.172, 1.799, 6.266], [5.078, 5.465, 5.52], [3.427, 1.845, 7.876], [3.425, 4.969, 12.011], [9.954, 3.486, 10.317], [3.462, 0.288, 5.709], [4.916, 3.97, 7.832], [5.252, 4.278, 18.598], [6.844, 1.603, 11.634], [9.313, 2.744, 9.007], [2.435, 8.803, 12.042], [0.502, 9.185, 8.447], [0.265, 9.489, 20.259], [4.175, 4.252, 22.418], [1.698, 2.497, 24.176], [4.507, 6.002, 24.23], [9.757, 2.494, 24.23], [1.698, 5.999, 24.176], [6.89, 3.353, 16.583], [9.275, 5.956, 18.823], [3.064, 9.499, 22.703], [6.947, 9.5, 24.174], [5.652, 7.748, 23.804], [0.401, 4.244, 23.805], [4.175, 0.75, 22.419], [1.647, 7.749, 22.217], [0.4, 7.745, 23.804], [2.793, 7.722, 18.456], [8.029, 9.572, 20.516], [0.403, 0.745, 23.806], [8.315, 9.498, 22.702], [8.828, 9.306, 16.72], [8.023, 5.978, 20.56], [9.427, 0.746, 22.418], [4.07, 2.448, 18.819], [6.897, 7.745, 22.217], [1.51, 8.528, 15.665], [1.698, 9.497, 24.176], [0.016, 0.8, 18.49], [6.949, 6.0, 24.177], [6.225, 6.05, 15.602], [8.04, 2.445, 20.593], [6.693, 4.203, 20.147], [3.723, 5.83, 16.801], [0.04, 4.114, 18.509], [1.34, 7.781, 20.022], [1.321, 4.204, 20.125], [3.064, 6.001, 22.703], [5.65, 0.748, 23.805], [4.506, 9.498, 24.23], [6.945, 2.497, 24.174], [4.05, 9.652, 18.706], [1.384, 0.709, 20.066], [9.758, 5.996, 24.228], [1.647, 4.248, 22.22], [2.791, 9.481, 20.45], [8.314, 2.495, 22.704], [8.314, 5.996, 22.702], [4.504, 2.501, 24.231], [5.495, 6.023, 20.394], [2.812, 2.514, 20.49], [9.914, 8.196, 13.412], [9.425, 4.244, 22.419], [8.077, 4.162, 18.754], [3.064, 2.5, 22.702], [6.897, 0.747, 22.218], [7.998, 0.852, 18.504], [5.649, 4.249, 23.806], [9.304, 9.519, 18.671], [6.894, 4.25, 22.22], [4.007, 9.386, 16.668], [1.647, 0.75, 22.218], [9.425, 7.747, 22.416], [6.671, 7.824, 20.177], [2.751, 0.787, 18.546], [2.815, 6.025, 20.525], [6.669, 0.75, 20.04], [0.015, 7.725, 18.45], [4.176, 7.75, 22.416], [9.757, 9.496, 24.229], [9.333, 2.469, 18.975], [8.032, 7.768, 18.778], [3.157, 7.738, 16.079], [5.502, 9.508, 20.193], [5.257, 0.812, 18.458], [9.976, 9.767, 12.467], [2.691, 4.27, 18.596], [2.224, 4.239, 16.208], [8.013, 10.196, 13.549], [2.038, 0.172, 15.161], [5.382, 7.665, 18.43], [7.83, 4.403, 15.479], [0.241, 2.459, 20.442], [0.307, 5.982, 20.296], [3.559, 2.951, 16.617], [7.735, 6.566, 10.849], [9.446, 2.798, 15.67], [7.089, 7.791, 16.778], [8.958, 5.411, 14.48], [5.516, 2.487, 20.297], [7.05, 2.608, 14.101], [8.652, 6.038, 16.91], [8.226, 0.761, 15.631], [10.096, 7.422, 15.634], [2.206, 5.183, 14.26], [4.117, 5.985, 18.831], [1.274, 8.905, 10.87], [4.209, 7.306, 14.413]]}, "run_times": ["melt and quench of 2 cells with the learned potential PET-MAD, 64 runs (168 atoms): 3,967 to 7,503 s each on 4 vCPUs (AMD EPYC).", "r²SCAN relaxation, 128 runs (168 atoms): 435 to 2,648 s each on 16 vCPUs (AMD EPYC, Intel Xeon).", "HSE06 single point, 4 runs (168 atoms): 721 to 2,052 s each on 16 vCPUs (AMD EPYC, Intel Xeon)."]}